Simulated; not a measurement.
{"subject": "Segregation of F as an interstitial to the Σ3 (112)[1-10] symmetric tilt boundary of NiAl (CsCl type)", "series": ["Guests as interstitials at the Σ3 (112)[1-10] symmetric tilt boundary of NiAl (CsCl type), in which the guest changes", "F as an interstitial at the grain boundaries of NiAl (CsCl type), in which the boundary changes"], "method": "Plane-wave PAW r²SCAN, at a cutoff of 570 eV, with no spin–orbit coupling, zero-point energy or entropy. The periodic cell has 176 sites and one guest for every 0.80 nm² of the boundary, 9.5 Å from its images. Its size is fixed, and its second boundary, whose atoms are held, is 13.0 Å away. The learned potential PET-MAD proposed forms at the boundary from 65 starts. r²SCAN relaxed 9 of those forms, mostly the likeliest to be lowest. The perfect crystal, in a cell of 128 sites, was searched likewise. Throughout, the perfect crystal included, the guest is an added atom. It may prefer another sort of site, which isn't compared here. A guest beside a vacancy wasn't tried, and a large one may lie lower there. Relaxations ran to 0.015 eV/Å, looser than the program's default, on 5 k-points with a Gaussian smearing of 0.25 eV. Each energy is a single point on 29 k-points, at a smearing of 0.15 eV, with a search for lower electronic states, extrapolated to no smearing. In those the program solves a few k-points and interpolates to the rest, which isn't its default, and the search's trials take a coarser mesh. The other cells' meshes are about as dense. The other methods are such single points on r²SCAN's lowest structures, scaled to their own volume of NiAl: PBEsol (510 eV, lengths × 0.9993) and RPBE (510 eV, lengths × 1.0186). Neighbours are an element's atoms up to 1.25 times as far as its nearest. A Bader charge is left out where the program warned that the basins are ill-defined. A segregation energy is a form's energy less that of the guest's lowest form in the perfect crystal, so a negative one means that the boundary binds it. Whether the guest would dissolve or precipitate isn't tested.", "known_errors": "In our tests on 6 cases in conducting compounds, twice the area moved the lowest segregation energy by 0.03 eV on average (3% of the mean size, and at most 0.05 eV), and the change in the work of separation by 0.02 eV on average (2% of the mean size, and at most 0.03 eV). Harder searches on other potentials found a form over 0.05 eV lower, in the bulk or at the boundary, in 1 of 20 random cases, and on the faces in 1 of 20. The wider cells were of NiAl, RuAl and TiN, the searches were in those, ZrN and TaN, and neither had a silicide or an antisite. An added guest in a conducting compound has many forms. ", "lab_check": "Too few measurements could be compared to pass or fail our segregation energies in conducting compounds. Against the only one, a loosely measured free energy in NiAl, r²SCAN bound the guest too strongly, by 438% of the measured size.", "clean_boundary": {"method": "r²SCAN", "crystal": "CsCl type", "sigma": 3, "disorientation_deg": 60.0, "energy_J_m2": 0.427, "excess_volume_A": 0.12, "work_of_separation_J_m2": 3.9, "roomiest_hole_radius_A": 1.81, "roomiest_hole_radius_in_the_bulk_A": 1.6, "repeat_in_coincidence_cells": 1, "found_by": "A search of 1,011 trials on interatomic potentials, ranked by the learned PET-MAD, varied the grains' slide, the boundary's number of atoms and its repeat, at the crystal's composition. r²SCAN relaxed the lowest candidates, and this is the lowest of those that ended soundly, or the simplest that ties with it."}, "in_the_perfect_crystal": [{"form": "interstitial", "r²SCAN": {"nearest_site_of_the_clean_cell_A": 1.5, "guest_to_neighbours_A": {"Al": [1.78, 1.78], "Ni": [2.1, 2.11, 2.59, 2.6]}, "guest_Voronoi_volume_A3": 9.3, "largest_move_of_the_host_A": 0.37}}], "at_the_boundary": [{"form": "interstitial, on the plane", "such_places_per_nm2": 4.98, "r²SCAN": {"nearest_site_of_the_clean_cell_A": 1.49, "guest_to_neighbours_A": {"Al": [1.75, 1.75], "Ni": [2.31, 2.4, 2.4, 2.5]}, "guest_Voronoi_volume_A3": 10.0, "largest_move_of_the_host_A": 0.41, "guest_Bader_charge_e": -1.04, "segregation_energy_eV": -0.85}}, {"form": "interstitial, on the plane", "such_places_per_nm2": 9.96, "r²SCAN": {"nearest_site_of_the_clean_cell_A": 1.52, "guest_to_neighbours_A": {"Al": [1.83, 1.83, 1.97], "Ni": [2.05]}, "guest_Voronoi_volume_A3": 9.7, "largest_move_of_the_host_A": 0.54, "segregation_energy_eV": -0.79}}, {"form": "interstitial, 0.8 Å from the plane", "such_places_per_nm2": 19.91, "r²SCAN": {"nearest_site_of_the_clean_cell_A": 1.49, "guest_to_neighbours_A": {"Al": [1.77, 1.81], "Ni": [2.08, 2.23, 2.58]}, "guest_Voronoi_volume_A3": 9.6, "largest_move_of_the_host_A": 0.35, "guest_Bader_charge_e": -1.03, "segregation_energy_eV": -0.45}}, {"form": "interstitial, on the plane", "such_places_per_nm2": 9.96, "r²SCAN": {"nearest_site_of_the_clean_cell_A": 1.43, "guest_to_neighbours_A": {"Al": [1.76], "Ni": [1.99, 1.99, 2.08]}, "guest_Voronoi_volume_A3": 9.9, "largest_move_of_the_host_A": 0.36, "guest_Bader_charge_e": -0.92, "segregation_energy_eV": -0.38}}, {"form": "interstitial, 1.2 Å from the plane", "such_places_per_nm2": 19.91, "r²SCAN": {"nearest_site_of_the_clean_cell_A": 1.53, "guest_to_neighbours_A": {"Al": [1.8, 1.82], "Ni": [2.05, 2.05]}, "guest_Voronoi_volume_A3": 9.6, "largest_move_of_the_host_A": 0.47, "segregation_energy_eV": -0.25}}], "lowest_form": {"segregation_energy_eV": {"r²SCAN": -0.85, "PBEsol": -0.8, "RPBE": -0.81}, "agreement": "The methods agree on the sign. In r²SCAN, PBEsol and RPBE the boundary binds the guest. They span 0.05 eV, or 6% of the largest."}, "cohesion": {"method": "The cell is parted at a weak cut, though not the weakest, by 13 Å of vacuum, with a dipole correction, and relaxed. The change in the work of separation is the guest's energy on the faces less that in its lowest form at the boundary (Rice and Wang's measure), so a positive one strengthens it and a negative one embrittles it. This is ideal brittle parting, with no plasticity, and it matters only as far as the guest gathers there. r²SCAN relaxed 2 of the potential's forms on the faces.", "lab_check": "Too few measurements could be compared to pass or fail our changes to cohesion in conducting compounds. r²SCAN had the right sign for 0 of 2 guests that mechanical tests find to strengthen NiAl's boundaries, or for 2 of 2 with the guest left where the cut finds it. No other compound was checked.", "with_the_guest_in_its_lowest_form_on_or_just_under_either_face": {"form": "added, 1.5 Å beyond the outermost plane of a face that ends in Al and Ni", "r²SCAN": {"guest_to_neighbours_A": {"Al": [1.71], "Ni": [2.26]}, "largest_move_of_the_host_A": 0.16, "guest_Bader_charge_e": -0.89, "change_in_work_function_eV": 0.28, "segregation_energy_eV": -4.72}, "change_in_work_of_separation_eV_per_guest": {"r²SCAN": -3.86, "PBEsol": -3.76, "RPBE": -3.69}, "at_this_coverage": {"r²SCAN": {"J_m2": -0.77, "percent_of_the_clean_work": -19.7}}, "agreement": "The methods agree on the sign. In r²SCAN, PBEsol and RPBE it lowers the work of this parting, which may not be the easiest. They span 0.17 eV, or 4% of the largest."}, "with_the_guest_left_where_that_cut_finds_it": "the same form"}, "structure": {"about": "The lowest form at the boundary, relaxed in r²SCAN, in Å, from the guest outwards. The boundary is normal to z.", "cell": [[8.1, 4.96, 0.0], [-8.1, 4.96, 0.0], [0.0, 0.0, 25.951]], "atoms": "F 0.00 0.00 0.00; Al 0.16 0.83 1.53; Al 0.16 0.84 -1.53; Ni -2.31 -0.13 0.00; Ni 0.13 -1.92 -1.44; Ni 0.13 -1.92 1.44; Ni 2.50 -0.12 0.00; Al -1.94 2.38 0.00; Al -1.86 -2.58 0.00; Al -1.91 -0.93 -2.40; Al -1.91 -0.93 2.40; Al 2.17 2.37 0.00; Al 2.10 -2.58 0.00; Al 2.16 -0.93 2.39; Al 2.16 -0.93 -2.39; Ni -1.94 1.56 2.35; Ni -1.94 1.57 -2.35; Ni 0.12 3.21 1.27; Ni 0.12 3.21 -1.27; Ni 2.22 1.57 2.35; Ni 2.22 1.57 -2.35; Ni 0.11 -0.17 3.64; Ni 0.12 -0.17 -3.64; Al -4.01 0.77 -1.33; Al -4.01 0.76 1.33; Al 0.12 2.39 3.62; Al 0.12 2.39 -3.62; Ni -3.94 -1.70 -1.27; Ni -3.94 -1.71 1.27; Al 0.12 -4.28 -1.32; Al 0.12 -4.29 1.32; Al 0.12 -2.62 -3.66; Al 0.12 -2.62 3.66; Al 4.25 0.76 1.32; Al 4.25 0.76 -1.32; Ni -1.88 -3.40 -2.40; Ni -1.88 -3.41 2.40; Ni 2.13 -3.41 -2.41; Ni 2.12 -3.41 2.41; Ni 4.18 -1.70 1.27; Ni 4.18 -1.70 -1.27; Al -1.91 0.72 -4.74; Al -1.91 0.72 4.74; Al 2.15 0.72 4.74; Al 2.15 0.72 -4.74; Ni -3.95 -0.10 -3.60; Ni -3.95 -0.10 3.60; Ni -1.91 -1.76 -4.77; Ni -1.91 -1.76 4.77; Ni 2.15 -1.76 4.76; Ni 2.15 -1.76 -4.76; Ni 4.19 -0.10 3.59; Ni 4.19 -0.10 -3.59; Al -3.94 2.39 3.58; Al -3.94 2.39 -3.58; Ni -5.98 -0.12 0.00; Al 4.19 2.39 3.58; Al 4.19 2.39 -3.58; Ni 0.12 4.82 3.61; Ni 0.12 4.82 -3.61; Al 0.12 -0.96 5.95; Al 0.12 -0.95 -5.95; Ni -1.91 3.19 4.75; Ni -1.91 3.19 -4.75; Ni 0.12 1.51 5.91; Ni 0.12 1.51 -5.91; Ni 2.16 3.19 4.75; Ni 2.16 3.19 -4.75; Ni 6.21 -0.12 0.00; Al -5.96 -0.94 2.40; Al -5.96 -0.94 -2.40; Al 6.20 -0.94 2.40; Al 6.20 -0.94 -2.40; Ni 0.12 -3.45 -5.95; Ni 0.12 -3.45 5.95; Al 0.12 4.00 5.94; Al 0.12 4.01 -5.94; Al -3.93 -0.93 -5.93; Al -3.93 -0.93 5.93; Ni -3.93 1.54 -5.90; Ni -3.93 1.54 5.90; Al 4.18 -0.93 5.93; Al 4.18 -0.93 -5.93; Ni -1.91 -0.10 -7.11; Ni -1.91 -0.10 7.11; Ni 4.18 1.54 5.90; Ni 4.18 1.54 -5.90; Ni 2.15 -0.10 7.10; Ni 2.15 -0.10 -7.10; Al -5.96 0.71 -4.76; Al -5.96 0.71 4.76; Al -1.90 2.37 7.08; Al -1.90 2.38 -7.08; Al 2.15 2.37 7.08; Al 2.15 2.37 -7.08; Al -1.91 -2.58 -7.09; Al -1.91 -2.58 7.09; Al 2.15 -2.58 7.09; Al 2.15 -2.58 -7.09; Al 6.20 0.71 4.76; Al 6.20 0.71 -4.76; Al 0.12 0.71 8.26; Al 0.12 0.71 -8.26; Ni 0.12 -1.77 8.27; Ni 0.12 -1.77 -8.27; Ni 0.12 3.19 8.26; Ni 0.12 3.19 -8.26; Al -3.93 0.72 -8.26; Al -3.93 0.72 8.26; Ni -5.96 -0.09 -7.12; Ni -5.96 -0.10 7.12; Al 4.17 0.72 8.26; Al 4.17 0.72 -8.26; Ni -3.93 -1.75 8.25; Ni -3.93 -1.75 -8.25; Al 0.12 -4.25 -8.28; Al 0.12 -4.25 8.28; Ni 4.17 -1.75 8.25; Ni 4.17 -1.75 -8.25; Ni 6.20 -0.10 7.11; Ni 6.20 -0.10 -7.12; Al -1.91 -0.94 -9.42; Al -1.91 -0.95 9.42; Al 2.15 -0.95 9.42; Al 2.15 -0.94 -9.42; Ni -1.90 1.55 9.40; Ni -1.90 1.55 -9.40; Ni 2.15 1.55 9.40; Ni 2.15 1.55 -9.40; Ni -1.90 -3.41 9.41; Ni -1.90 -3.41 -9.41; Ni 2.15 -3.41 -9.41; Ni 2.15 -3.41 9.41; Ni 0.12 -0.13 -10.63; Ni 0.12 -0.13 10.63; Al 0.12 2.36 10.60; Al 0.12 2.36 -10.60; Al 0.12 -2.60 -10.60; Al 0.12 -2.60 10.60; Al -5.95 -0.95 -9.42; Al -5.95 -0.95 9.42; Al 6.20 -0.95 -9.42; Al 6.20 -0.95 9.42; Ni -3.93 -0.13 -10.63; Ni -3.93 -0.13 10.63; Ni 4.17 -0.13 -10.63; Ni 4.17 -0.13 10.63; Al -3.93 2.36 10.60; Al -3.93 2.36 -10.60; Al 4.17 2.36 10.60; Al 4.17 2.36 -10.60; Ni 0.12 4.82 -10.63; Ni 0.12 4.82 10.63; Al -1.90 0.70 -11.67; Al -1.90 0.70 11.67; Al 2.15 0.70 -11.67; Al 2.15 0.70 11.67; Ni -1.90 -1.81 -11.72; Ni -1.90 -1.81 11.72; Ni 2.15 -1.81 -11.72; Ni 2.15 -1.81 11.72; Ni -1.90 3.15 -11.72; Ni -1.90 3.15 11.72; Ni 2.15 3.15 -11.72; Ni 2.15 3.15 11.72; Al 0.12 -0.95 -12.98; Ni 0.12 1.54 -12.98; Al -5.95 0.70 -11.67; Al -5.95 0.70 11.67; Al 6.20 0.70 -11.67; Al 6.20 0.70 11.67; Ni 0.12 -3.42 -12.98; Al 0.12 4.02 -12.98; Al -3.93 -0.94 -12.98; Ni -3.93 1.54 -12.98; Al 4.17 -0.94 -12.98; Ni 4.17 1.54 -12.98"}, "run_times": ["relaxations with the learned potential PET-MAD, which propose the guest's sites, 3 runs (128 to 176 atoms): 148 to 464 s each on 16 vCPUs (AMD EPYC, Intel Xeon).", "r²SCAN relaxation, 6 runs (128 to 129 atoms): 193 to 303 s each on 8 vCPUs (AMD EPYC).", "r²SCAN single point, with a search for lower electronic states, in the DFT code, 3 runs (128 to 177 atoms): 37 to 57 s each on one H100.", "r²SCAN single point, with a search for lower electronic states, in the DFT code, 7 runs (129 to 177 atoms): 38 to 89 s each on one H200.", "PBEsol stresses of the perfect crystal, for its lattice, in the DFT code (2 atoms): 5 s on 16 vCPUs (AMD EPYC).", "PBEsol single point, with a search for lower electronic states, in the DFT code, 4 runs (128 to 177 atoms): 22 to 37 s each on one H200.", "RPBE stresses of the perfect crystal, for its lattice, in the DFT code (2 atoms): 7 s on 16 vCPUs (AMD EPYC).", "RPBE single point, with a search for lower electronic states, in the DFT code, 3 runs (128 to 176 atoms): 22 to 26 s each on one H100.", "r²SCAN relaxation, 10 runs (176 to 177 atoms): 12 to 17 s each on one H200.", "r²SCAN relaxation, 9 runs (176 to 177 atoms): 13 to 33 s each on one H100.", "PBEsol single point, with a search for lower electronic states, in the DFT code, 2 runs (176 to 177 atoms): 30 s each on one H100.", "RPBE single point, with a search for lower electronic states, in the DFT code, 3 runs (176 to 177 atoms): 32 to 38 s each on one H200."]}